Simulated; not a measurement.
{"material": "amorphous Ge₉In₇Te₇₂S₁₂", "family": "selector and phase-change alloys", "design": {"base": "Te", "second": "S", "second_percent": 12, "third": "In", "third_percent": 7, "fourth": "Ge", "fourth_percent": 9}, "nominal_atomic_percent": {"Ge": 9.0, "In": 7.0, "S": 12.0, "Te": 72.0}, "method": "One cell of this glass, which learned potentials quenched from the melt and DFT then relaxed. One cell's values scatter about the glass's. The melts were cooled under a load, which was chosen to bring six trial glasses near their measured densities. So fast a quench leaves more disorder than a real glass has, and the composition may really crystallise or unmix. VASP then calculated the cells in r²SCAN+rVV10 at one k-point, without spin. A cell counts as relaxed if no force is over 0.15 eV/Å. A learned potential proposes how the ions follow a strain or a field, and directions in which it slides are pinned. That can leave one cell's modulus a fifth too high. The moduli are Voigt's averages, an upper bound. Neighbours are counted within 0.4 Å of the sum of their covalent radii but not across four-membered rings, and their means are over the atoms. The mean bond length averages each kind of bond's median. The formation energy is from the elements' crystals and molecules, whose runs had their own cutoff and k-meshes, with no correction. The electrons' responses are plain r²SCAN's. The spectrum is of independent electrons on a finer mesh, with the empty bands raised by HSE06's shift. Tauc's line is fitted where α is 100,000 to 400,000 per cm. The index is at 1550 nm, from that spectrum alone. The index leaves out the defects' absorption, below the Tauc gap or under 0.25 eV in r²SCAN. A nearly gapless cell's index can be a fifth from the others'.", "check_against_measurements": {"summary": "Against measurements on chalcogenide films and glasses, this method's mean error, and its root-mean-square error in a change, were: density 3% low and 4% (32 cases, and 1 with no value); Young's modulus 14% low and 20% (32 cases); index 7% high and 11% (18 cases); dielectric constant κ 4% high and 24% (8 cases, and 2 with no value); Tauc gap 22% low and 29% (27 cases). Over amorphous materials of all sorts, they were 1% high and 2% for 50 bond lengths, and 1% high and 13% for 53 coordination numbers. Between like materials the Tauc gap did no better than predicting no change. There were too few cases to judge dielectric constant κ. No formation energy or thermal conductivity was compared.", "properties": {"density": {"bar": "met", "least_change_taken_as_resolved": "10%"}, "Young's modulus": {"bar": "missed, with an error in a change of 20%, against a bar of 13% and 44% for predicting no change", "least_change_taken_as_resolved": "22%"}, "refractive index": {"bar": "missed, with an error in a change of 11%, against a bar of 3.5% and 22% for predicting no change", "least_change_taken_as_resolved": "13%"}, "mean bond length": {"bar": "missed, with an error in a change of 2.7% among films, against a bar of 2% and 22% for predicting no change", "least_change_taken_as_resolved": "4%"}, "mean coordination number": {"bar": "missed, with an error in a change of 13% (15% among films), against a bar of 10% and 69% for predicting no change", "least_change_taken_as_resolved": "17%"}}, "failed": {"Tauc gap, between like materials": "an error in a change of 29%, against a bar of 9% and 24% for predicting no change"}}, "atoms_in_the_cell": {"Ge": 9, "In": 8, "S": 12, "Te": 73}, "density_g_per_cm3": 5.255, "youngs_modulus_gpa": 17.587, "mean_coordination": 2.588, "mean_bond_length_angstrom": 2.7, "formation_energy_ev_per_atom": -0.032, "bulk_modulus_gpa": 14.035, "shear_modulus_gpa": 6.81, "failures": [], "structure_from_the_learned_potential": {"cubic_cell_side_angstrom": 15.015, "positions_angstrom": {"Ge": [[11.257, 6.076, 5.149], [0.002, 4.508, 3.851], [3.813, 4.998, 8.789], [6.72, 6.084, 1.369], [4.307, 13.754, 11.875], [7.16, 3.602, 9.056], [4.156, 8.607, 9.711], [9.904, 6.003, 8.157], [13.151, 8.061, 3.51]], "In": [[3.512, 14.957, 1.169], [1.826, 10.344, 12.278], [5.67, 1.51, 6.293], [6.489, 13.016, 14.765], [6.267, 14.649, 3.273], [1.591, 0.864, 4.615], [0.06, 1.736, 1.231], [9.496, 2.387, 6.234]], "S": [[11.034, 4.465, 6.785], [6.361, 8.272, 9.958], [4.941, 13.006, 1.783], [0.985, 3.959, 1.909], [1.348, 14.785, 2.298], [3.423, 8.498, 11.801], [7.802, 1.697, 8.045], [8.971, 4.749, 9.757], [3.086, 7.092, 8.392], [5.843, 4.904, 7.81], [5.005, 12.022, 13.027], [5.603, 14.208, 5.532]], "Te": [[3.673, 1.283, 8.334], [9.125, 2.883, 2.137], [4.19, 9.871, 0.503], [4.287, 9.159, 4.511], [0.073, 1.607, 9.396], [12.356, 3.846, 14.384], [2.693, 11.307, 3.937], [12.591, 5.428, 2.939], [0.061, 9.746, 8.626], [11.921, 14.648, 14.889], [6.084, 2.584, 11.15], [8.21, 5.012, 12.932], [0.951, 5.632, 11.336], [12.833, 7.827, 6.193], [11.148, 1.705, 9.635], [9.333, 12.933, 4.938], [8.847, 11.755, 0.373], [3.643, 10.878, 8.498], [3.597, 2.815, 4.526], [6.216, 6.989, 12.131], [6.879, 0.688, 14.219], [12.039, 11.825, 2.87], [11.352, 0.34, 5.966], [9.206, 1.259, 11.5], [5.284, 5.803, 3.521], [1.989, 12.846, 10.783], [6.322, 11.66, 9.429], [10.821, 13.349, 11.687], [8.391, 7.83, 7.053], [10.156, 9.34, 10.195], [7.389, 3.292, 4.766], [0.928, 2.036, 13.568], [1.294, 6.201, 5.262], [4.016, 0.896, 13.529], [3.595, 4.082, 11.222], [7.763, 10.889, 3.872], [14.602, 8.867, 11.284], [2.182, 3.5, 7.343], [10.789, 14.102, 8.509], [13.488, 12.371, 0.53], [8.596, 11.651, 11.386], [3.371, 7.364, 14.887], [10.923, 9.317, 2.708], [10.228, 7.714, 13.133], [12.631, 1.003, 2.22], [0.016, 9.01, 1.817], [5.071, 2.037, 2.203], [5.936, 4.598, 14.397], [6.186, 10.45, 6.109], [8.966, 14.494, 2.646], [0.44, 14.143, 12.909], [7.085, 8.626, 1.257], [9.292, 5.581, 1.556], [5.944, 14.368, 9.895], [1.489, 14.225, 6.831], [11.887, 9.871, 14.136], [14.398, 13.062, 5.252], [1.76, 11.189, 14.917], [10.783, 10.833, 7.864], [13.29, 11.936, 8.706], [13.907, 7.756, 14.648], [12.862, 11.26, 11.672], [2.767, 6.866, 2.614], [8.861, 6.86, 4.447], [14.209, 2.375, 5.046], [14.059, 4.096, 10.014], [11.941, 5.583, 12.247], [11.949, 7.131, 9.297], [9.956, 2.398, 14.401], [0.385, 10.515, 5.282], [13.404, 0.37, 11.269], [0.818, 5.037, 14.1], [7.8, 9.697, 13.707]]}}, "structure_relaxed_by_dft": {"cubic_cell_side_angstrom": 15.272, "positions_angstrom": {"Ge": [[11.373, 6.175, 5.216], [15.205, 4.644, 3.925], [3.939, 5.093, 8.896], [7.013, 6.449, 1.352], [4.333, 14.056, 12.156], [7.303, 3.641, 9.161], [4.156, 8.73, 9.924], [10.182, 6.022, 8.342], [13.058, 8.061, 3.316]], "In": [[3.571, 0.039, 1.198], [1.943, 10.676, 12.458], [5.74, 1.564, 6.353], [6.539, 13.344, 15.035], [6.424, 15.081, 3.277], [1.651, 0.955, 4.614], [0.069, 1.908, 1.234], [9.682, 2.353, 6.366]], "S": [[11.24, 4.569, 6.884], [6.368, 8.444, 10.078], [5.037, 13.394, 1.811], [0.903, 4.158, 1.973], [1.355, 15.19, 2.264], [3.413, 8.642, 12.044], [7.929, 1.728, 8.166], [9.207, 4.679, 9.865], [3.127, 7.189, 8.605], [5.993, 4.983, 7.933], [5.067, 12.31, 13.27], [5.631, 14.532, 5.496]], "Te": [[3.682, 1.395, 8.365], [9.221, 3.016, 1.889], [4.12, 10.284, 0.661], [4.67, 9.054, 4.696], [15.228, 1.705, 9.79], [12.632, 3.992, 14.703], [2.864, 10.625, 3.389], [12.695, 5.365, 3.038], [0.052, 10.056, 8.302], [12.389, 14.723, 0.065], [6.284, 2.687, 11.302], [8.243, 5.429, 12.831], [1.134, 5.79, 11.544], [12.935, 8.123, 5.948], [11.167, 1.52, 9.917], [9.428, 13.447, 5.082], [8.88, 12.09, 0.484], [3.556, 11.017, 8.807], [3.671, 2.942, 4.542], [6.119, 7.288, 12.335], [6.92, 0.744, 14.345], [12.1, 11.706, 3.068], [11.772, 0.523, 6.264], [9.248, 0.644, 11.755], [5.747, 5.662, 3.472], [1.879, 13.397, 11.261], [6.2, 11.835, 9.673], [10.803, 13.465, 11.864], [8.697, 7.821, 7.226], [10.489, 9.425, 10.368], [7.656, 3.054, 4.718], [0.897, 2.146, 13.797], [1.237, 6.396, 5.214], [4.086, 0.961, 13.769], [3.733, 4.168, 11.341], [8.446, 10.91, 4.803], [14.911, 9.333, 11.443], [2.293, 3.634, 7.422], [10.972, 14.315, 8.555], [13.794, 12.529, 1.062], [8.697, 11.659, 11.564], [3.269, 7.665, 0.079], [10.922, 9.297, 2.311], [10.249, 7.622, 13.491], [12.912, 1.111, 2.264], [15.166, 8.817, 1.972], [5.111, 2.185, 2.188], [6.121, 5.047, 14.608], [6.061, 10.846, 6.267], [9.118, 14.751, 2.582], [0.273, 14.464, 13.354], [7.071, 9.019, 1.442], [9.522, 5.762, 1.595], [5.828, 14.531, 10.049], [1.524, 14.275, 6.582], [12.079, 9.897, 14.489], [14.945, 12.95, 4.938], [1.723, 11.508, 15.125], [11.052, 10.904, 8.041], [13.487, 12.141, 8.546], [13.96, 7.869, 14.956], [13.34, 11.394, 12.365], [3.185, 6.674, 2.697], [8.891, 6.756, 4.639], [14.534, 2.475, 5.169], [14.438, 4.301, 10.155], [12.137, 5.717, 12.559], [12.201, 7.224, 9.409], [10.287, 2.543, 14.559], [0.506, 10.391, 5.374], [13.455, 0.481, 11.56], [0.959, 5.132, 14.254], [7.936, 9.963, 14.105]]}}, "run_times": ["melt and quench on a learned NEP in LAMMPS, and an anneal on PET-MAD-S 1.6, 6 runs (97 to 102 atoms): 949 to 1,612 s each on 4 vCPUs (AMD EPYC).", "r²SCAN+rVV10 relaxation in VASP, 6 runs (97 to 102 atoms): 1,266 to 3,472 s each on 16 vCPUs (AMD EPYC, Intel Xeon).", "a step, with no result, 4 runs: 95 to 179 s each on 16 vCPUs (AMD EPYC, Intel Xeon).", "r²SCAN+rVV10 elastic constants in VASP, 6 runs (97 to 102 atoms): 885 to 2,104 s each on 16 vCPUs (AMD EPYC, Intel Xeon).", "HSE06 levels in VASP, 4 runs (97 to 102 atoms): 213 to 320 s each on 16 vCPUs (AMD EPYC, Intel Xeon).", "r²SCAN optical spectrum in VASP, 4 runs (97 to 102 atoms): 569 to 1,205 s each on 16 vCPUs (AMD EPYC)."]}